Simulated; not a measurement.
{"material": "amorphous Hf₄₈Al₂₈Si₂₄ oxide", "family": "amorphous high-κ oxides", "design": {"base": "Hf", "second": "Si", "second_percent": 24, "third": "Al", "third_percent": 28, "fourth": null, "fourth_percent": 0, "nitrogen": 0}, "nominal_atomic_percent": {"Al": 9.79, "Hf": 16.78, "O": 65.03, "Si": 8.39}, "method": "The learned potential PET-MAD-S 1.6 cooled 6 melts of about 102 atoms (starting temperature 4000 to 4500 K) at 88 to 99 K/ps, with its pressure corrected to DFT's, to 45% of their starting temperature, and then to 300 K in a few ps. r²SCAN+rVV10 then relaxed each glass's atoms and volume at 0 K. Springs kept the hot anions from pairing. So fast a quench leaves more disorder than a real glass has, and the composition may really crystallise or unmix. VASP then calculated the cells in r²SCAN+rVV10 at one k-point, without spin. A cell counts as relaxed if no force is over 0.15 eV/Å. A learned potential proposes how the ions follow a strain or a field, and directions in which it slides are pinned. That can leave one cell's modulus a fifth too high. The moduli are Voigt's averages, an upper bound. Neighbours are counted within 1.32 times the cation's usual distance to its three nearest anions, and their means are over the cations. The mean bond length averages each kind of bond's median. The formation energy is from the elements' crystals and molecules, whose runs had their own cutoff and k-meshes, with no correction. The electrons' responses are plain r²SCAN's. The spectrum is of independent electrons on a finer mesh, with the empty bands raised by HSE06's shift. Tauc's line is fitted where α is 30,000 to 200,000 per cm, and no gap is given where it ends well below the cells' lowest transitions. The index is at 633 nm, from ε∞ in a finite field, with that spectrum's dispersion.", "check_against_measurements": {"summary": "Against measurements on dense films and bulk glasses of oxides and oxynitrides, this method's mean error, and its root-mean-square error in a change, were: density 1% low and 5% (45 cases); Young's modulus 18% low and 21% (29 cases); index 1% high and 3% (34 cases); dielectric constant κ 3% low and 37% (76 cases); Tauc gap 13% low and 23% (31 cases, and 1 with no value). Over amorphous materials of all sorts, they were 1% high and 2% for 50 bond lengths, and 1% high and 13% for 53 coordination numbers. No formation energy or thermal conductivity was compared.", "properties": {"density": {"bar": "met", "least_change_taken_as_resolved": "12%"}, "Young's modulus": {"bar": "missed, with an error in a change of 21% (23% among films), against a bar of 11% and 64% for predicting no change", "least_change_taken_as_resolved": "26%"}, "refractive index": {"bar": "missed, with an error in a change of 4.1% among films, against a bar of 3.5% and 19% for predicting no change", "least_change_taken_as_resolved": "7%"}, "dielectric constant κ": {"bar": "missed, with an error in a change of 37% (45% among films), against a bar of 15% and 90% for predicting no change", "least_change_taken_as_resolved": "57%"}, "Tauc gap": {"bar": "missed, with an error in a change of 23%, against a bar of 9% and 39% for predicting no change", "least_change_taken_as_resolved": "26%"}, "mean bond length": {"bar": "missed, with an error in a change of 2.7% among films, against a bar of 2% and 22% for predicting no change", "least_change_taken_as_resolved": "4%"}, "mean coordination number": {"bar": "missed, with an error in a change of 13% (15% among films), against a bar of 10% and 69% for predicting no change", "least_change_taken_as_resolved": "17%"}}}, "density_g_per_cm3": {"mean": 6.203, "standard_error": 0.034, "cells": 6}, "youngs_modulus_gpa": {"mean": 132.162, "standard_error": 5.851, "cells": 6}, "refractive_index": {"mean": 1.851, "standard_error": 0.006, "cells": 4}, "static_dielectric_constant": {"mean": 11.723, "standard_error": 0.42, "cells": 4}, "tauc_gap_ev": {"mean": 5.784, "standard_error": 0.084, "cells": 4}, "mean_coordination": {"mean": 5.324, "standard_error": 0.047, "cells": 6}, "mean_bond_length_angstrom": {"mean": 1.949, "standard_error": 0.002, "cells": 6}, "formation_energy_ev_per_atom": {"mean": -3.385, "standard_error": 0.007, "cells": 6}, "reuss_lower_bound_on_youngs_modulus_gpa": 114.049, "neighbours": {"Al": {"O": {"number": 4.7, "median_distance_angstrom": 1.811}}, "Hf": {"O": {"number": 6.333, "median_distance_angstrom": 2.111}}, "O": {"Al": {"number": 0.712, "median_distance_angstrom": 1.811}, "Hf": {"number": 1.631, "median_distance_angstrom": 2.111}, "Si": {"number": 0.52, "median_distance_angstrom": 1.629}}, "Si": {"O": {"number": 4.039, "median_distance_angstrom": 1.629}}}, "spectrum": {"note": "Near and below the gap it includes the defect states that so fast a quench leaves.", "photon_energy_ev": [4.8, 5.3, 5.8, 6.3, 6.8, 7.3, 7.8, 8.3, 8.8], "epsilon_2": [0.0, 0.013, 0.048, 0.235, 0.751, 1.673, 2.651, 3.202, 3.339]}, "notes_on_the_results": {"remarks": ["HSE06's highest filled and lowest empty levels at Γ, which may be a defect's, lie 5.74, 5.51, 5.36, 5.14 eV apart in the cells. It puts the six levels on each side of the gap 1.15 eV further apart, on average, than r²SCAN does.", "Tauc's line is fitted to the cells' mean r²SCAN spectrum of independent electrons, raised by that much, where α is 30,000 to 200,000 cm⁻¹. α first reaches 10,000 cm⁻¹ at 5.95 eV and 100,000 cm⁻¹ at 6.75 eV.", "The cells' own indices are 1.847, 1.848, 1.869, 1.843, and those cells' mean density is 6.208 g/cm³."]}, "run_times": ["melt and quench on the learned potential PET-MAD-S 1.6 (with VASP's single points, to correct its pressure), 6 runs (100 to 103 atoms): 4,401 to 7,474 s each on 4 vCPUs (AMD EPYC, Intel Xeon).", "r²SCAN+rVV10 relaxation in VASP, 6 runs (100 to 103 atoms): 215 to 865 s each on 16 vCPUs (AMD EPYC, Intel Xeon).", "r²SCAN response to a field in VASP, 4 runs (100 to 103 atoms): 616 to 1,407 s each on 16 vCPUs (Intel Xeon).", "r²SCAN+rVV10 force constants in VASP, 4 runs (100 to 103 atoms): 486 to 785 s each on 16 vCPUs (AMD EPYC, Intel Xeon).", "r²SCAN+rVV10 elastic constants in VASP, 6 runs (100 to 103 atoms): 733 to 3,437 s each on 16 vCPUs (AMD EPYC).", "HSE06 levels in VASP, 4 runs (100 to 103 atoms): 182 to 213 s each on 16 vCPUs (AMD EPYC, Intel Xeon).", "r²SCAN optical spectrum in VASP, 4 runs (100 to 103 atoms): 485 to 897 s each on 16 vCPUs (AMD EPYC, Intel Xeon)."]}